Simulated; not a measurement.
{"formula": "AmBO3", "space_group": "Pnma", "property": "Bader charges", "method": {"name": "r²SCAN, with Bader's analysis of the density", "program": "our DFT code", "known_error": "In our tests on over 100 crystals, our DFT code's and VASP's mean charges of an element differed by 0.01 e in the median, and by about 0.3 e at most, in perchlorates, where our DFT code's match a calculation with all the electrons."}, "notes": ["A Bader charge is not an oxidation state: in a salt it's usually smaller, and in an alloy it also counts how the atoms share the space.", "Our own script averages the atoms' charges, and gives any maximum of the density on a bond between two like atoms of a non-metal or metalloid to those atoms.", "The values leave out spin–orbit coupling.", "The remaining notes are on the crystal's structure and ground state.", "Nearly all the compounds of Am from which the hull is built are copies of like elements' compounds, so a missing competing phase is likelier than usual.", "A partly filled 5f shell has several states in r²SCAN, and a calculation can end in one that is up to 0.1 eV per atom above the lowest, with another gap and another ranking of the magnetic orders. In our tests against measurement, r²SCAN bound trivalent americium too weakly, by about 0.8 eV for each Am atom, and tetravalent by 0.4. So it can make americium divalent where it really isn't.", "The ground state's moments on americium are the spins alone, without the orbital moments that spin–orbit coupling brings. In trivalent americium, the usual kind, the orbital moment cancels the spin, so americium may really have no moment.", "r²SCAN puts the filled 5f levels of americium too high and the empty ones too low, so the real gap may be much wider than r²SCAN's, as it was by 1.5 to 2 eV in our tests of three dioxides.", "The ground state's two gaps alone don't show whether spin–orbit coupling has inverted the bands.", "With spin–orbit coupling a gap in r²SCAN is usually too narrow, unless the bands are inverted, so it needn't be nearer the real one than the gap without.", "r²SCAN can choose the wrong magnetic order, or give one to a crystal that really has none."], "values": {"mean_charges_e": {"Am": 2.19, "B": 2.39, "O": -1.53}, "mean_basin_volumes_Å3": {"Am": 17.1, "B": 1.5, "O": 13.2}}, "structure": {"cell": {"a": 5.759, "b": 5.053, "c": 7.987}, "sites": [["Am", "4c", 0.2408, 0.25, 0.0861], ["B", "4c", 0.087, 0.25, 0.7369], ["O", "4c", 0.0997, 0.25, 0.5674], ["O", "8d", 0.0935, 0.0164, 0.825]], "relaxed_in": "r²SCAN", "starting_structure": "a guess, made by putting other elements into another crystal's structure, with its cell estimated from like compounds, by learned potentials and a fit to DFT's volumes"}, "ground_state": {"method": "r²SCAN", "program": "our DFT code", "energy_above_hull_meV_per_atom": 22, "magnetic_order": "antiferromagnetic"}, "notes_on_the_results": {"notes": ["The remaining notes are on the crystal's structure and ground state.", "The crystal lies 22 meV per atom above another structure of this formula, one built by analogy with a form of YBO₃, in space group Cmcm."]}, "run_times": {"this_property": ["Our DFT code, r²SCAN single point with Bader charges (20 atoms, 180 k-points, spin-polarised): 76 s on 16 vCPUs (Intel Xeon)."]}}